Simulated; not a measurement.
{"formula": "LaSiO3F", "space_group": "P-62c", "property": "Seebeck coefficient against doping and temperature", "of": {"carriers": "electrons"}, "method": {"name": "Boltzmann equation at a constant relaxation time, on r²SCAN's bands with spin–orbit coupling", "program": "The DFT code and BoltzTraP2 26.3.1", "known_error": "In our only tests with gaps over 1 eV in r²SCAN, on three oxides and TiCoSb, whose gaps reach 2.2 eV, it fell short of all 14 measured coefficients, typically by a third. Our checks add no k-points between the lines that a note describes, so a value can occasionally be off by several times what they show, above all where many bands cross near an edge, as in a supercell."}, "notes": ["Each mass is that of one parabolic band with as many electrons and the same conductivity or Seebeck coefficient.", "The values without an axis are for grains of all orientations side by side.", "While one sign of carrier conducts, the coefficient depends on how the relaxation time changes with energy, and not on its length. The second set of values has scattering in proportion to the density of states, which in doped crystals missed measurements by more, nearly always falling short, and sometimes had the wrong sign.", "Doping only moves the Fermi level in the static crystal's bands, which is crude at 10²¹ per cm³. Phonon drag and polarons are left out, and whether the crystal can be so doped or so heated isn't calculated.", "The remaining notes are on the crystal's structure and ground state.", "The gap in r²SCAN is typically 20 to 30% too narrow, by our tests."], "caution": "Some of these results are doubtful; see the notes after them.", "structure": {"cell": {"a": 7.082, "c": 10.892}, "sites": [["La", "6g", 0.3558, 0, 0], ["Si", "6h", 0.0468, 0.7751, 0.25], ["O", "6h", 0.2351, 0.0414, 0.25], ["O", "12i", 0.0772, 0.6815, 0.1232], ["F", "2a", 0, 0, 0], ["F", "4f", "1/3", "2/3", 0.5749]], "relaxed_in": "r²SCAN", "starting_structure": "a measured one from the Crystallography Open Database"}, "values": {"net_doping_per_cm3": [1e+18, 1e+19, 1e+20, 1e+21], "seebeck_coefficient_microvolt_per_K": {"300 K": [-849, -650, -452, -253], "600 K": [-904, -705, -507, -308], "900 K": [-935, -736, -538, -339]}, "seebeck_coefficient_with_scattering_by_density_of_states_microvolt_per_K": {"300 K": [-814, -616, -417, -220], "600 K": [-887, -689, -490, -292], "900 K": [-924, -725, -527, -328]}, "seebeck_coefficient_by_axis_microvolt_per_K": {"a": {"300 K": [-847, -649, -450, -252], "600 K": [-904, -705, -507, -308], "900 K": [-935, -737, -538, -339]}, "c": {"300 K": [-858, -660, -461, -262], "600 K": [-903, -705, -506, -307], "900 K": [null, null, null, null]}}, "conductivity_over_relaxation_time_1e18_per_ohm_m_s": {"300 K": [0.0003, 0.003, 0.029, 0.28], "600 K": [0.00013, 0.0013, 0.013, 0.13], "900 K": [8.1e-05, 0.00081, 0.008, 0.078]}, "conductivity_over_relaxation_time_by_axis_1e18_per_ohm_m_s": {"a": {"300 K": [0.00039, 0.0039, 0.038, 0.36], "600 K": [0.00017, 0.0017, 0.017, 0.16], "900 K": [0.0001, 0.001, 0.01, 0.1]}, "c": {"300 K": [0.00012, 0.0012, 0.012, 0.11], "600 K": [5.3e-05, 0.00053, 0.0053, 0.051], "900 K": [null, null, null, null]}}, "fermi_level_above_the_conduction_band_bottom_eV": {"300 K": [-0.22, -0.16, -0.1, -0.04], "600 K": [-0.49, -0.37, -0.25, -0.13], "900 K": [-0.77, -0.59, -0.41, -0.23]}, "conductivity_mass_in_electron_masses": {"300 K": [95, 95, 96, 100], "600 K": [220, 220, 220, 220], "900 K": [350, 350, 350, 360]}, "seebeck_mass_in_electron_masses": {"300 K": [16, 16, 16, 15], "600 K": [12, 12, 12, 12], "900 K": [10, 10, 10, 10]}, "highest_power_factor_over_relaxation_time_1e10_W_per_m_K2_s": {"300 K": 1.8, "600 K": 1.2, "900 K": 0.9}, "doping_at_that_power_factor_per_cm3": {"300 K": 1e+21, "600 K": 1e+21, "900 K": 1e+21}, "seebeck_coefficient_at_that_power_factor_microvolt_per_K": {"300 K": -253, "600 K": -308, "900 K": -339}, "gap_of_these_bands_eV": 5.42}, "ground_state": {"method": "r²SCAN", "program": "dft", "energy_above_hull_meV_per_atom": 0, "magnetic_order": "none"}, "notes_on_the_results": {"notes": ["The electrons are so heavy that they may hop rather than move in bands, which the calculation assumes.", "The bands have a gap of 5.42 eV, against a gap of 5.50 eV without spin–orbit coupling. r²SCAN puts empty f bands too low and filled ones too high, so these results would be unreliable if the narrow f bands of La lay near a band edge, which this calculation doesn't tell.", "Within 0.3 eV of their bottom, the conduction bands have minima at Γ (one valley), at A (one valley, 0.01 eV higher), at Γ (one valley, 0.02 eV higher), at A (one valley, 0.04 eV higher) and further off at other points. Valleys with a barrier of under 15 meV between them count as one. Where two bands cross, the interpolation can make the crossing look like a valley.", "The sums count the calculated bands' states within 1.2 eV of the band edges, with BoltzTraP2's limit on the Fermi function's argument (fd._FD_XMAX) set to 60. For the second set, our script finds the mean squared velocity at each energy in bins of 0.005 meV, on up to eight randomly shifted k-meshes. Some of the higher conduction bands in that range were left out, which can make the values at 900 K slightly off.", "BoltzTraP2 interpolated the bands from 144 k-points that symmetry leaves distinct, and misses further points near the edges by about 1 meV. The crystal's lattice planes lie up to 10.9 Å apart, so each k-point near a band edge was put on a line of 16 across the zone, at right angles to those planes. As a check, the sums were repeated with lines of half as many, and with a Fourier series that is smoother from one line to the next, each time with other random shifts. That changes the given tables of Seebeck coefficients and conductivities by 5% or less, with a coefficient's size taken as at least 86 μV/K and at most 500. Any that it changes by over 5%, or doesn't give, is null, as is an axis's coefficient wherever its conductivity is. So is any mass or power factor that rests on one, or itself changes by over 10%, or whose best doping isn't settled.", "The highest power factor is sought among the dopings of 10¹⁷ to 10²¹ per cm³ that give the coefficient the carriers' own sign, and leave the Fermi level within 0.5 eV of the gap. At 300, 600 and 900 K it is still rising at one of those limits."]}, "run_times": {"this_property": ["r²SCAN+SOC single point with band energies, 2 runs (36 atoms, 48 k-points): 47 s (bands at 18 k-points) and 2.8 min (bands at 87 k-points) on 16 vCPUs (AMD EPYC).", "r²SCAN+SOC single point with band energies (36 atoms, 48 k-points, bands at 81 k-points): 6.0 min on 16 vCPUs (Intel Xeon).", "BoltzTraP2, band interpolation and Boltzmann transport, 3 runs (36 atoms, 104 bands): from 1.8 min (144 irreducible k-points) to 1.9 min (80 irreducible k-points) on 4 vCPUs (AMD EPYC), summing to 5.5 min.", "BoltzTraP2, band interpolation and search for valleys (36 atoms, 104 bands, 69 irreducible k-points): 5 s on 4 vCPUs (AMD EPYC).", "Together these used 2.9 vCPU-hours."]}}